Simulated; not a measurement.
{"formula": "V2OF5", "space_group": "P1", "property": "effective masses", "method": {"name": "r²SCAN+U without spin–orbit coupling or phonons, as the bare bands' conductivity masses, averaged over each edge's carriers at 300 K", "program": "The DFT code and BoltzTraP2 26.3.1"}, "notes": ["A carrier's mass is the harmonic mean over directions.", "The distance to the next band is the least at one k-point, among the states within 0.1 eV of the edge.", "A density-of-states mass is that of one band with both spins which would hold as many carriers.", "The moments are held in their order, which a real crystal may have lost at 300 K. Another order, even of nearly the same energy, can halve or double a heavy mass.", "Values are capped at 50 mₑ. A heavier mass is only rough, and the interpolation's noise can make it far too light.", "These masses can depend strongly on the U, and with the same U two codes differed by a quarter in one of our tests. Real carriers in such a crystal may hop as small polarons, which are left out.", "Coordinates of k are in the reciprocal axes of the conventional cell.", "The remaining notes are on the crystal's structure and ground state.", "In our tests on five chlorides and bromides, the gap in r²SCAN with a U was up to 1.5 eV too narrow. We have tested no fluoride, whose gap may be several eV too narrow.", "r²SCAN+U can choose the wrong magnetic order, or give one to a crystal that really has none."], "caution": "Some of these results are doubtful; see the notes after them.", "structure": {"cell": {"a": 5.129, "b": 5.314, "c": 17.016, "alpha": 83.18, "beta": 81.44, "gamma": 61.36}, "sites": [["V", "1a", 0, 0, 0], ["V", "1a", 0.0961, 0.1155, 0.6254], ["V", "1a", 0.2469, 0.2189, 0.2487], ["V", "1a", 0.3525, 0.3464, 0.8773], ["V", "1a", 0.4588, 0.4937, 0.4916], ["V", "1a", 0.6115, 0.6313, 0.1297], ["V", "1a", 0.7535, 0.7042, 0.7445], ["V", "1a", 0.8666, 0.8468, 0.3757], ["O", "1a", 0.1825, 0.1751, 0.9618], ["O", "1a", 0.2485, 0.637, 0.4182], ["O", "1a", 0.5202, 0.8977, 0.186], ["O", "1a", 0.9835, 0.4401, 0.688], ["F", "1a", 0.0162, 0.0199, 0.2873], ["F", "1a", 0.0119, 0.3822, 0.1602], ["F", "1a", 0.1996, 0.7703, 0.5669], ["F", "1a", 0.2222, 0.8016, 0.0899], ["F", "1a", 0.2612, 0.6586, 0.9405], ["F", "1a", 0.2806, 0.2484, 0.5354], ["F", "1a", 0.4546, 0.0416, 0.811], ["F", "1a", 0.4583, 0.0719, 0.3399], ["F", "1a", 0.4578, 0.4307, 0.214], ["F", "1a", 0.4799, 0.9127, 0.6642], ["F", "1a", 0.5017, 0.5367, 0.7878], ["F", "1a", 0.699, 0.292, 0.0677], ["F", "1a", 0.7, 0.6903, 0.4641], ["F", "1a", 0.7228, 0.3098, 0.5817], ["F", "1a", 0.7374, 0.141, 0.9148], ["F", "1a", 0.7738, 0.7695, 0.0371], ["F", "1a", 0.7802, 0.1656, 0.4364], ["F", "1a", 0.9361, 0.5495, 0.3112], ["F", "1a", 0.9359, 0.9551, 0.714], ["F", "1a", 0.9634, 0.565, 0.8391]], "relaxed_in": "r²SCAN+U (U = 1 eV on V)", "starting_structure": "a calculated one from the Materials Project"}, "values": {"electron_mass_mₑ": 48, "electron_masses_by_direction_mₑ": {"along [1−10]": 18, "along [110]": "over 50", "normal to the ab plane": "over 50"}, "electron_density_of_states_mass_mₑ": 12, "effective_density_of_conduction_states_at_300_K_per_cm3": 1e+21, "conduction_bottom_at": "zone-boundary point k = (0.5, 0.5, 0)", "distance_to_the_next_conduction_band_of_its_spin_eV": 0.02, "distance_to_the_conduction_bottom_of_the_other_spin_eV": 1.06, "hole_mass_mₑ": 8.6, "hole_masses_by_direction_mₑ": {"along b": 3.0, "at 6° from the normal to the bc plane": "over 50", "normal to the ab plane": "over 50"}, "hole_density_of_states_mass_mₑ": 6.1, "effective_density_of_valence_states_at_300_K_per_cm3": 3.8e+20, "valence_top_at": "zone-boundary point k = (0, 0.5, 0)", "distance_to_the_next_valence_band_of_its_spin_eV": 0.04, "distance_to_the_valence_top_of_the_other_spin_eV": 2.84}, "ground_state": {"method": "r²SCAN+U", "program": "dft", "energy_above_hull_meV_per_atom": 0, "magnetic_order": "ferromagnetic", "kind_of_order_is_decided_in_this_method": false}, "notes_on_the_results": {"notes": ["Electrons, whose edge lies at the zone-boundary point k = (0.5, 0.5, 0): 18.5 mₑ along [1−10], 130 along [110] and 23000 normal to the ab plane, with a harmonic mean of 48.4. Their density-of-states mass, that of one band with both spins which would hold as many carriers as all their valleys do, is 11.9 mₑ. At the edge's own wavevector, the next band of its spin lies 0.06 eV higher. Among the states within 0.1 eV of the edge, that vertical distance falls to about 0.02 eV. The other spin's edge lies about 1.06 eV higher.", "Holes, whose edge lies at the zone-boundary point k = (0, 0.5, 0): 3.00 mₑ along b, 60 at 6° from the normal to the bc plane and over 45000 normal to the ab plane, with a harmonic mean of 8.57. Their density-of-states mass, that of one band with both spins which would hold as many carriers as all their valleys do, is 6.14 mₑ. At the edge's own wavevector, the next band of its spin lies 0.08 eV lower. Among the states within 0.1 eV of the edge, that vertical distance falls to about 0.04 eV. The other spin's edge lies about 2.84 eV lower.", "HSE06 puts the conduction bottom at zone-boundary point k = (0, 0, 0.5), so the electrons' masses may differ from these.", "HSE06 puts the valence top at zone-boundary point k = (0, 0.5, 0.5), so the holes' masses may differ from these.", "The gap of these bands, 1.20 eV, is well under HSE06's, 2.83, but HSE06 can overstate the gaps of such compounds, so either may be the nearer.", "The remaining notes are on the crystal's structure and ground state.", "The magnetic order is undecided, since the lowest states are too close to rank with confidence."], "on_the_method": {"known_error": "We have no test on magnets or on bands as narrow as its electrons' and holes', whose masses depend strongly on the functional and the U, and whose real carriers often hop as small polarons."}}, "run_times": {"this_property": ["r²SCAN+U single point with band energies, 5 runs (32 atoms, 112 k-points, spin-polarised): from 58 s (bands at 1 k-point) to 4.2 min (bands at 320 k-points) on 16 vCPUs (AMD EPYC), summing to 13 min.", "BoltzTraP2, band interpolation and Boltzmann transport (32 atoms, 14 bands, 289 irreducible k-points): 7 s on 4 vCPUs (AMD EPYC).", "Together these used 3.5 vCPU-hours."]}}